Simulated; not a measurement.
{"step": "CHNH* → CH* + NH*", "face": "CoAl(110)", "about": "Part of a network of reactions for the thermal atomic layer deposition of CoAl on itself. The slab was cut from the crystal at rev-vdW-DF2's lattice (a = 2.839 Å), and is 6.2 Å thick, with its lowest 50% of atoms held and Al and Co outermost. It's the face that NiAl and RhAl have lowest in rev-vdW-DF2, and its surface energy is 5% above that of CoAl's own lowest, (210), at the middle of the film's range of chemical potentials. In rev-vdW-DF2's tests of this slab with Cl, CO and an adatom, a finer k-mesh than the energies' moved an energy of adsorption by up to 0.02 eV (0.8%), a wider cell (where the site was the same) by 0.006 eV (0.3%), and more held layers by 0.04 eV (1.9%), where the percentages are of those energies' mean size. The clean slab has no moment in rev-vdW-DF2, but r²SCAN+rVV10 has a magnetic state that is 41 meV an atom lower, which isn't used.", "method": "Plane-wave PAW DFT in our DFT code. rev-vdW-DF2 made the structures and vibrations, from starts that learned potentials proposed, and r²SCAN+rVV10, optB88-vdW and RPBE are single points on those structures. optB88-vdW is close kin to rev-vdW-DF2, so their agreement shows little, and RPBE has no dispersion, so it binds large fragments too weakly. A star marks what is adsorbed. Each fragment is alone in its cell on a clean face, where a film that grows is crowded and rough. Energies are electronic, with no zero-point energy unless they say so. The slab is Al32Co32, with its lowest 32 atoms held, in a cell of 0.91 nm² by 22.5 Å, with a dipole correction. Its k-mesh is 2×2 shifted for structures and 3×3 shifted for energies, which are extrapolated from a Gaussian smearing of 0.2 eV. Each energy had a search for lower electronic states. rev-vdW-DF2's also tested for a magnet, and the other methods have spin only where it found one. Wavenumbers are with the slab held still, so by the reduced mass the stretch of a bond to one of its atoms is too low, by up to about half where that atom is much the lighter. Reactants and products are each at their lowest found, and apart, from runs that aren't among those timed here. Atoms count as bonded within 1.22 times the sum of their covalent radii plus 0.1 Å, and hollows of different stacking aren't told apart.", "search": "The learned potential PET-MAD began 18 scans and 40 guesses with the bonds half made, and refined the lowest, which it also tried at 24 other places. Another learned potential climbed from 32 copies of the lowest tops. DFT tried 2 of the lowest paths, and a lower one may exist. Moves between sites and conformers are taken to be faster than the step. One calculator jumped between all these structures, which is the likely cause of any warning on its trajectory's energy.", "known_errors": ["Against 15 barriers of small molecules on Ru, Rh, Ir and NiAl, derived from measurements (three are those of functionals that match molecular beams, one of them RPBE), the mean absolute error was 0.41 eV (46% of the mean size) in rev-vdW-DF2, 0.50 (55%) in r²SCAN+rVV10, 0.35 (39%) in optB88-vdW and 0.16 (18%) in RPBE. On average rev-vdW-DF2 put the 7 from the gas 0.56 eV (77%) too low, the 5 splittings on the surface 0.29 eV (31%) too low and the 3 recombinations 0.28 eV (22%) too high. In rev-vdW-DF2, 29 differences between them of over 0.2 eV (0.87 on average) were 58% off, and 86% had the right sign. So rev-vdW-DF2 missed our pass mark (0.2 eV and 25%, with differences under 50% off and 85% right in sign). RPBE met it. Trends between faces are barely tested. No measured case had a halogen, a precursor or a large ligand, or was on Mo or a silicide.", "A random 162 steps were searched again on PET-MAD alone, about three times as hard and from another seed. In rev-vdW-DF2 its top was over 0.1 eV lower (about 14% of a typical barrier) in 24, and that much higher in 11. Only 10 of the lower ones were converged saddles that lead to the products, and those were at most 0.5 eV lower.", "As a test of the program alone, VASP made r²SCAN+rVV10 single points on the same structures for 1099 steps of smaller fragments without spin. Its barriers differed from our DFT code's by a mean 0.004 eV (0.6% of their mean size), and by at most 0.03."], "outcome": "The top is a saddle that was converged on DFT's forces, with a negative curvature along its mode. DFT relaxations from its two sides gave the structures before and after it. Those could stop at 0.05 eV/Å, so either may be a shelf and no true minimum.", "top_above_the_reactants_eV": {"rev-vdW-DF2": 0.91, "r²SCAN+rVV10": 0.92, "optB88-vdW": 0.9, "RPBE": 0.97, "range": "0.07 eV, 8% of their mean size (0.02 eV without RPBE)"}, "reaction_energy_eV": {"rev-vdW-DF2": -0.26, "r²SCAN+rVV10": -0.29, "optB88-vdW": -0.27, "RPBE": -0.19, "range": "0.10 eV, 40% of their mean size (0.03 eV without RPBE)", "signs": "agree"}, "rates": {"about": "By transition-state theory, at kT/h over the highest in free energy of the top and the two sides, with no tunnelling, diffusion or count of equivalent paths. Where two fragments meet, a constant is per site, and is to be multiplied by both coverages. The adsorbate's atoms vibrate harmonically on a rigid slab, with imaginary modes and those under 50 cm⁻¹ raised to that, which understates the entropy of what is loosely bound.", "°C": [200, 300, 400], "forward": {"rev-vdW-DF2_zero_point_change_to_the_top_eV": -0.08, "rev-vdW-DF2_prefactor_over_the_top_at_300_°C_per_s": "8.0e+12", "log10_rate_constant_per_s": {"rev-vdW-DF2": [4.0, 5.6, 6.7], "r²SCAN+rVV10": [3.9, 5.5, 6.7], "optB88-vdW": [4.1, 5.7, 6.8], "RPBE": [3.4, 5.1, 6.3], "range": [0.7, 0.6, 0.5], "range_without_RPBE": [0.2, 0.2, 0.1]}}, "backward": {"rev-vdW-DF2_zero_point_change_to_the_top_eV": 0.0, "rev-vdW-DF2_prefactor_over_the_top_at_300_°C_per_s": "6.7e+12", "log10_rate_constant_per_s": {"rev-vdW-DF2": [0.4, 2.6, 4.1], "r²SCAN+rVV10": [-0.1, 2.1, 3.7], "optB88-vdW": [0.4, 2.6, 4.1], "RPBE": [0.5, 2.6, 4.2], "range": [0.6, 0.5, 0.5], "range_without_RPBE": [0.5, 0.5, 0.4]}}}, "in_rev-vdW-DF2": {"apart": {"CHNH*": "C to 1 Al and 2 Co; N to 1 Al and 1 Co", "CH*": "C to 2 Al and 2 Co", "NH*": "N to 1 Al and 2 Co"}, "along_the_path": {"before": {"eV_against_the_top_on_the_structures_mesh": -0.9, "parting_C1–N3_Å": 1.39, "bonded": "C to 1 Al and 2 Co; N to 1 Al and 1 Co"}, "top": {"eV_against_the_top_on_the_structures_mesh": 0.0, "parting_C1–N3_Å": 1.87, "bonded": "C to 2 Al and 2 Co; N to 2 Al and 1 Co"}, "after": {"eV_against_the_top_on_the_structures_mesh": -0.89, "parting_C1–N3_Å": 3.19, "bonded": "C to 2 Al and 2 Co; N to 2 Al and 1 Co"}}, "at_the_top": {"bonds_to_the_slab_Å": {"C1–Co(s)": [1.82, 1.9], "C1–Al(s)": [2.4, 2.42], "N3–Al(s)": [1.93, 2.05], "N3–Co(s)": [1.99]}, "own_bonds_Å": {"C1–H2": 1.1, "C1–N3": 1.87, "N3–H4": 1.02}, "bader_charge_e": -1.64, "bader_charges_e": {"C1": -0.6, "H2": 0.06, "N3": -1.48, "H4": 0.38}, "work_function_eV": {"clean": 5.0, "with_it": 4.44}, "d_band_centre_of_the_bonded_atoms_when_clean_eV": -0.72, "largest_move_of_a_slab_atom_Å": 0.18, "wavenumbers_cm-1": "476i 233 364 428 490 585 720 779 884 1016 2996 3385", "structure_Å": "C1 0.00 0.00 1.14; H2 0.15 -0.14 2.22; N3 -0.35 1.83 1.21; H4 -0.14 2.03 2.20; Al(s) -1.77 1.22 0.07; Al(s) 1.74 -1.22 -0.01; Co(s) 0.92 1.08 -0.12; Co(s) -0.74 -1.05 -0.15; Al(s) -0.01 3.44 -0.01"}}, "run_times": ["a search for a fragment's poses with the learned potential PET-MAD (68 atoms): 117 s on 16 vCPUs (AMD EPYC).", "a search for a step's saddles with the learned potential PET-MAD (68 atoms): 305 s on 16 vCPUs (AMD EPYC).", "rev-vdW-DF2 search for a saddle and its ends in our DFT code, with the learned potential PET-MAD choosing the steps (68 atoms): 539 s on 16 vCPUs (AMD EPYC).", "rev-vdW-DF2 relaxation of a slab in our DFT code (64 atoms): 17 s on 16 vCPUs (AMD EPYC).", "rev-vdW-DF2 single point on a slab in our DFT code, with a search for lower electronic states, 3 runs (64 to 68 atoms): 11 to 768 s each on 16 vCPUs (AMD EPYC).", "r²SCAN+rVV10 single point on a slab in our DFT code, with a search for lower electronic states, 2 runs (64 to 68 atoms): 62 to 106 s each on 16 vCPUs (AMD EPYC).", "optB88-vdW single point on a slab in our DFT code, with a search for lower electronic states, 2 runs (64 to 68 atoms): 23 to 46 s each on 16 vCPUs (AMD EPYC).", "RPBE single point on a slab in our DFT code, with a search for lower electronic states, 2 runs (64 to 68 atoms): 15 to 30 s each on 16 vCPUs (AMD EPYC).", "searches for saddles and their ends with a learned potential, and not DFT (68 atoms): 15 s on one shared H100.", "rev-vdW-DF2 force constants of an adsorbate by finite differences in our DFT code (68 atoms): 354 s on 16 vCPUs (AMD EPYC)."]}